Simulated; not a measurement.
{"formula": "CaSi", "space_group": "Cmcm", "property": "optical response and colour of a metal", "method": {"name": "r²SCAN", "program": "dft", "known_error": "In our tests on 21 metals, its reflectance near 633 nm missed the measured one by 4 percentage points in the median, but by 19 to 28 in copper, TiN and AuAl₂, and in an earlier test by 38 in VN."}, "notes": ["The spectrum is that of independent particles, without local fields or spin–orbit coupling. The free electrons' damping isn't calculated, but taken as 0.1 eV. The transitions between bands are smeared by 0.1 eV, and their lifetimes, which would smooth peaks and dips, are left out.", "A reflectance is a flat surface's at normal incidence, and the colour is that of its mirror reflection in daylight. They and ε are means over polarisations. The film is free-standing and has that mean ε, and the sunlight is AM1.5G. The sphere is far smaller than the wavelength, and a value for a range is a mean over photon energy.", "The lowest plasmon is taken as the first energy at which ε₁ rises through zero with an ε₂ under 2, or under 5 if that zero is sharp. The strongest peak of energy loss can lie far higher. Over 8 eV ε₁ often grazes zero, so the plasmon can be many eV wide, and another zero could have counted. Its energy hasn't been tested against measurement.", "The remaining notes are on the crystal's structure and ground state.", "A crystal with this formula and space group has been made, but this one began from another, predicted structure, and needn't have the same arrangement of atoms."], "structure": {"cell": {"a": 4.543, "b": 13.058, "c": 6.415}, "sites": [["Ca", "4c", 0, 0.0468, 0.25], ["Ca", "4c", 0, 0.775, 0.25], ["Si", "8f", 0, 0.4094, 0.0629]], "relaxed_in": "r²SCAN", "starting_structure": "a calculated one from the Alexandria database"}, "values": {"unscreened_plasma_energy_of_free_electrons_eV": 2.57, "least_unscreened_plasma_energy_over_polarisations_eV": 1.48, "polarisation_of_plasmon_and_onset": "along a", "lowest_plasmon_eV": 13.86, "interband_onset_eV": null, "reflectance_percent": {"450 nm": 43, "550 nm": 39, "633 nm": 36, "650 nm": 36}, "permittivity_at_633_nm": {"ε1": 11, "ε2": 9.4}, "interband_ε2": {"0.5 eV": 14, "0.75 eV": 11, "1 eV": 7.4, "1.25 eV": 4.9, "1.5 eV": 5.0, "2 eV": 9.5, "3 eV": 14, "5 eV": 7.9}, "colour_CIELAB": {"L*": 69, "a*": -2, "b*": -5, "C*": 5}, "sunlight_absorbed_by_an_opaque_piece_percent": 61, "daylight_through_a_10_nm_film_percent": 34, "width_of_hyperbolic_range_eV": 0.0, "absorption_of_a_small_sphere_in_water_um2_per_um3": {"400 to 700 nm": 9.9, "700 to 1350 nm": 7.3}, "mean_interband_ε2_from_800_to_2500_nm": 7.9}, "ground_state": {"method": "r²SCAN", "program": "dft", "energy_above_hull_meV_per_atom": 22, "magnetic_order": "none"}, "notes_on_the_results": {"notes": ["The free electrons' plasma energy is 2.57 eV (3.0 along a, 1.5 along b and 2.9 along c). The plasmon is given for light polarised along a, where the crystal conducts best. That polarisation's ε₁ first rises through zero at 1.21 eV, but with an ε₂ of 4.1 that is too damped to count as a plasmon. With such a loss a zero counts only if its width is under a fifth of its energy, and this one's width is 0.53 eV. The lowest zero that is sharp, or has little loss, is the plasmon at 13.86 eV.", "Up to 8 eV, the mean ε₂ of the transitions between bands has a local peak of 16 at 2.8 eV. For light polarised along a, the ε₂ of the transitions between bands is already over 1 at 0.3 eV, the lowest energy that is looked at, so no onset is given. A clear window, in which it stays under 1 just above the plasmon, is looked for only where the plasmon lies under 5 eV.", "At 633 nm, by axis, ε is 7.2 + 3.5i along a, 10 + 14i along b and 17 + 11i along c. Depending on the polarisation, it reflects 24% along a, 42% along b and 42% along c, a contrast of 18 points.", "Between 0.5 and 5 eV, a small sphere of it in water absorbs with its most prominent peak at 1.08 eV, where its cross-section for each volume is 11 μm² per μm³ and ε is −2.4 + 5.1i for the polarisation that absorbs most. By 5 eV that cross-section has risen further, to 64. The sphere's plasmon needs ε₁ near −3.5 and a small ε₂.", "From 2.90 eV to 5.14 eV, ε₁ is negative for one polarisation and positive for another, and that is the widest of several such stretches. But to count as hyperbolic it has to be larger in size than ε₂ in both, and no such range is 0.05 eV wide. Within that stretch it comes nearest at 3.96 eV, where ε is 2.8 + 9.2i along a, −4.7 + 10i along b and −2.1 + 10i along c.", "The remaining notes are on the crystal's structure and ground state.", "The crystal lies 22 meV per atom above another structure of this formula, a measured one (COD 1537395) in space group Cmcm too but with its atoms arranged differently."]}, "run_times": {"this_property": ["r²SCAN single point with independent-particle optics (8 atoms, 320 k-points, 80-point k-mesh for the optics, 103 bands, k·p interpolation between the k-points): 60 s on 4 vCPUs (Intel Xeon)."]}}